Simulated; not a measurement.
{"formula": "LaCuZnFeO6", "space_group": "Pc", "property": "effective masses", "method": {"name": "r²SCAN+U without spin–orbit coupling or phonons, as the bare bands' conductivity masses, averaged over each edge's carriers at 300 K", "program": "The DFT code and BoltzTraP2 26.3.1"}, "notes": ["A carrier's mass is the harmonic mean over directions.", "The distance to the next band is the least at one k-point, among the states within 0.1 eV of the edge.", "The moments are held in their order, which a real crystal may have lost at 300 K. Another order, even of nearly the same energy, can halve or double a heavy mass.", "These masses can depend strongly on the U, and with the same U two codes differed by a quarter in one of our tests. Real carriers in such a crystal may hop as small polarons, which are left out.", "The remaining notes are on the crystal's structure and ground state.", "r²SCAN binds monovalent Cu in oxides too weakly against divalent Cu and the metal, by about 0.1 eV for each Cu atom in our test against measurement. So it makes Cu₂O unstable against CuO and Cu, though the real one is stable.", "In our tests on oxides, the gap in r²SCAN with a U missed measured ones by 0.5 eV on average, and was about as often too wide as too narrow.", "r²SCAN+U can choose the wrong magnetic order, or give one to a crystal that really has none."], "caution": "Some of these results are doubtful; see the notes after them.", "values": {"electron_mass_mₑ": 1.4, "electron_masses_by_direction_mₑ": {"at 18° from [101]": 0.97, "along b": 1.5, "at 18° from [10−1]": 2.2}, "electron_density_of_states_mass_mₑ": 1.6, "effective_density_of_conduction_states_at_300_K_per_cm3": 5.1e+19, "distance_to_the_next_conduction_band_of_its_spin_eV": 0.03, "hole_mass_mₑ": 5.5, "hole_masses_by_direction_mₑ": {"at 25° from the normal to the bc plane": 3.1, "along b": 5.0, "at 5° from [10−1]": 42}, "hole_density_of_states_mass_mₑ": 10, "effective_density_of_valence_states_at_300_K_per_cm3": 8.2e+20, "distance_to_the_next_valence_band_of_its_spin_eV": 0.0}, "structure": {"cell": {"a": 5.143, "b": 5.344, "c": 9.35, "beta": 120.48}, "sites": [["La", "2a", 0, 0.2331, 0], ["Cu", "2a", 0.2457, 0.2495, 0.7503], ["Zn", "2a", 0.4267, 0.2682, 0.4853], ["Fe", "2a", 0.7219, 0.2536, 0.2475], ["O", "2a", 0.0616, 0.5008, 0.81], ["O", "2a", 0.08, 0.0239, 0.305], ["O", "2a", 0.4139, 0.4831, 0.6783], ["O", "2a", 0.4389, 0.0357, 0.6778], ["O", "2a", 0.5827, 0.2631, 0.0275], ["O", "2a", 0.7874, 0.2448, 0.4598]], "relaxed_in": "r²SCAN+U (U = 2.5 eV on Fe)", "starting_structure": "a calculated one from the Alexandria database"}, "ground_state": {"method": "r²SCAN+U", "program": "dft", "energy_above_hull_meV_per_atom": 138, "magnetic_order": "antiferromagnetic"}, "notes_on_the_results": {"notes": ["The gap of these bands, 0.29 eV, is well under HSE06's, 1.18, but HSE06 can overstate the gaps of such compounds, so either may be the nearer.", "The real crystal may be a metal, without these band edges.", "The magnetic cell is twice as large as the crystal's primitive cell. That folds the bands, so the next band can be the same one, brought from another wavevector."], "on_the_method": {"known_error": "We have no test on magnets or on bands as narrow as its holes', whose masses depend strongly on the functional and the U, and whose real carriers often hop as small polarons."}}, "run_times": {"this_property": ["r²SCAN+U single point with band energies, 10 runs (40 atoms, 200 k-points, spin-polarised): from 68 s (bands at 1 k-point) to 4.2 min (bands at 258 k-points) on 16 vCPUs (AMD EPYC), summing to 29 min.", "BoltzTraP2, band interpolation and Boltzmann transport (40 atoms, 20 bands, 572 irreducible k-points): 22 s on 4 vCPUs (Intel Xeon).", "Together these used 7.8 vCPU-hours."]}}